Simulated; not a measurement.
{"formula": "Cr2CoB2", "space_group": "P4/mbm", "property": "magnetic moments under pressure", "method": {"name": "r²SCAN, from cells of slightly less and more volume with the shape and atoms relaxed, at 0 K", "program": "dft", "known_error": "In our tests of r²SCAN on three strongly magnetic metals, the net moment's fall with pressure was within 12% of the measured one in two of them, but three times too small in YFe₂, and in 29 crystals whose d ln m/d ln V was 1 or more, another meta-GGA found no magnetic order in half, and typically differed by a factor of two in the rest."}, "notes": ["r²SCAN can give V, Cr or Mn moments that are too large, or that the real metal lacks, and may then make it far too soft. In one test, on ten metals in which a third or more of the atoms were of those elements and had at least 1 μB, three bulk moduli were 24 to 43% below the measured ones, and the rest within 18%.", "The remaining notes are on the crystal's structure and ground state.", "r²SCAN puts the magnetic metals Cr, Fe and Co too low in energy beside many of their compounds, so one that has been made can seem unstable, most of all where that element is among its competing phases.", "r²SCAN can give a metal moments that are too large, or that the real one lacks, and can choose the wrong order."], "values": {"log_moment_slope_with_log_volume": 1.37, "hydrostatic_bulk_modulus_GPa": 252}, "structure": {"cell": {"a": 5.488, "c": 2.973}, "sites": [["Cr", "4g", 0.1735, 0.6735, 0], ["Co", "2b", 0, 0, 0.5], ["B", "4h", 0.3845, 0.8845, 0.5]], "relaxed_in": "r²SCAN", "starting_structure": "a calculated one from the Alexandria database"}, "ground_state": {"method": "r²SCAN", "program": "dft", "energy_above_hull_meV_per_atom": 25, "magnetic_order": "ferromagnetic"}, "notes_on_the_results": {"notes": ["With 2% less and more volume (steps of 0.02 in ln V), and the shape and atoms relaxed, in the same magnetic order, the pressure changes by +5.11 and −4.96 GPa, which is a bulk modulus of 252 GPa. Each 1% of volume changes a by 0.38% and c by 0.24%.", "The integral of the spin density's size, which is 1.11 μB per atom, changes by −3.20% when squeezed and by +2.30% when stretched, so d ln m/d ln V is 1.37. The net moment changes by −0.133 and +0.083 μB per formula unit."]}, "run_times": {"this_property": ["r²SCAN relaxation in a fixed cell, 7 runs (10 atoms, 980 k-points, spin-polarised): from 10 s (3 steps) to 32 s (4 steps) on 16 vCPUs, summing to 2.3 min."]}}